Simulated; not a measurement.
{"formula": "MgCuP", "space_group": "Pnma", "property": "point defect", "of": {"defect": "C on P's site"}, "method": {"name": "HSE06 supercell at one k-point, with the atoms held where r²SCAN left them after a search in PBEsol, and corrected for its size", "program": "VASP 6.6.1, with our DFT code for the band gap and the permittivities, and pydefect 0.10.1 for the correction", "known_error": "Only two deep acceptors' levels were checked, which were 0.06 and 0.13 eV deeper than measured."}, "notes": ["Charges from +1 to −1 were calculated, in a supercell of 48 atoms whose images lie 9.6 Å apart. There, at one mean-value k-point, away from Γ, VASP relaxed six defect structures with PBEsol, and then, with r²SCAN, the best at each charge that the defect held. A relaxation stops, often at its first step in the second functional, once it is predicted to gain under 4 meV more in the first or 8 meV in the second, and that gain is counted. One that runs out of steps may have up to 50 meV left. The size correction (after Kumagai and Oba) uses a static permittivity of 20 to 23 by axis.", "Only the nearest neighbours are listed, so longer bonds may be left out.", "A shallow level's depth isn't the hybrid's own, since the model takes its mass and permittivity from the study in r²SCAN."], "caution": "Some of these results are doubtful; see the notes after them.", "structure": {"cell": {"a": 6.494, "b": 3.824, "c": 7.089}, "sites": [["Mg", "4c", 0.0311, 0.25, 0.1802], ["Cu", "4c", 0.1253, 0.25, 0.5615], ["P", "4c", 0.2537, 0.25, 0.8785]], "relaxed_in": "r²SCAN", "starting_structure": "a calculated one from the Materials Project"}, "values": {"host_band_gap_eV": 0.49, "stable_charges": [0, -1], "transition_levels": [{"charges": "0/-1", "above_valence_band_eV": 0.01, "below_conduction_band_eV": 0.48, "kind": "shallow acceptor"}]}, "ground_state": {"method": "r²SCAN", "program": "our DFT code", "energy_above_hull_meV_per_atom": 0, "magnetic_order": "none"}, "notes_on_the_results": {"notes": ["VASP then ran HSE06 on two of the defect's structures and on the perfect cell, with the atoms held. Those are the states that were stable in r²SCAN or might become so, and the hybrid hasn't tested any other charge. The valence-band top is the perfect cell's highest level, moved by r²SCAN's step from its k-point to the true top, and the gap of 0.5 eV is HSE06's by our DFT code.", "As the Fermi level rises through the gap, the defect's charge goes from 0 to −1. (0/−1) is shallow: no deeper state of its hole was found, and a hydrogen-like model with a calculated band mass of 0.4 free-electron masses binds it by roughly 0.012 eV. No positive state was found to be stable in the gap.", "Counting from the valence-band top, the study from r²SCAN's energies, in the same gap, has (0/−1) shallow, about 0.012 eV from the valence-band top by a hydrogen-like model.", "At a charge of −1, it has 4 Cu at 2.23 to 2.43 Å and 5 Mg at 2.37 to 2.60 Å, where P had 4 Cu at 2.40 to 2.45 Å and 5 Mg at 2.58 to 2.75 Å.", "In HSE06 some of the charge is in a band at a charge of 0, so that state is left out.", "These further numbers aren't settled. A state at a charge of 0 isn't counted, since some of the charge is in a band. If it is counted, then by HSE06's own states, at 0 and −1, (0/−1) lies 0.12 eV inside the valence band. The energy of so spread a hole depends on the cell. At its one k-point, the perfect crystal's highest filled level lies 0.46 eV below the valence-band top, and the hole gains up to 0.19 eV by exchange with itself.", "The remaining notes are on the crystal's structure and ground state.", "In r²SCAN, a gap as narrow as this crystal's is often half the real one, or less."]}, "run_times": {"this_property": ["Our DFT code, r²SCAN single point (12 atoms, 54 k-points): 8 s on 4 vCPUs (AMD EPYC).", "Our DFT code, HSE06 single point with band energies (12 atoms, 108 k-points, bands at 3 k-points): 89 s on 16 vCPUs (AMD EPYC).", "Our DFT code, r²SCAN single point with band energies (12 atoms, 108 k-points, bands at 4 k-points): 9 s on 4 vCPUs (AMD EPYC).", "Our DFT code, r²SCAN DFPT Γ-point phonons, permittivity and Born charges with their ground state (12 atoms, 128 k-points, 432-point k-mesh for the density and further k-points of its own for the field's response): 1.9 min on 16 vCPUs (AMD EPYC).", "pydefect, finite-size charge corrections, 6 runs: 2 to 3 s each on 4 vCPUs (AMD EPYC), summing to 17 s.", "Its runs, timed or not, include those on the perfect crystal, and the semilocal search for the defect's structures."]}}